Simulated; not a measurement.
{"formula": "LaScS2", "space_group": "R-3m", "property": "relaxed structure and formation energy", "method": {"name": "r²SCAN", "program": "dft", "known_error": "On compounds other than oxides and halides in our tests, it missed measured formation enthalpies by 0.06 eV per atom and volumes by 1.6% on average. Its competing phases and elements may have used any of our builds. Put on one zero, their energies agreed within 0.13 meV per atom in nine of ten, but about one magnetic run in fifty ended in another state."}, "notes": ["A learned potential took the relaxation's first steps, and DFT finished it. No distortion of lower symmetry was looked for, except any that an order of spins or orbitals brings, so the crystal may be unstable against one.", "The hull is built from a list of measured and predicted phases of these elements, in the same method. Most of those were relaxed by a learned potential and then loosely by DFT, which in a few left the potential's cell as it was.", "In our tests the cohesive energies of 22 transition metals missed by 0.4 eV per atom on average, and a compound carries its elements' errors in proportion.", "The states at the Fermi level are averaged over about 0.1 eV.", "The formation energy is relative to double hcp La, hcp Sc (ferromagnetic in r²SCAN, unlike the real metal; the moments lower that metal by about 40 meV per Sc atom) and orthorhombic S₈.", "Our list of phases has no other structure of this formula, so none was compared."], "values": {"formation_energy_eV_per_atom": -2.236, "energy_above_hull_meV_per_atom": 43, "cohesive_energy_eV_per_atom": 5.7, "band_gap_eV": 0.0, "states_at_fermi_level_per_eV_per_atom": 0.46, "unenhanced_sommerfeld_coefficient_mJ_per_K2_per_mol_of_atoms": 1.09, "density_g_per_cm3": 4.83, "volume_Å3_per_atom": 21.32, "magnetic_order": "none", "dimensions_of_bonding": 3, "is_polar": false, "nearest_neighbours_Å": {"Sc–S": 2.63, "La–S": 2.93}, "neighbours": {"La": "6 S at 2.93 Å and 6 La at 3.85 Å [LaS₆ octahedron, angles 82 to 98°]", "Sc": "6 S at 2.63 Å [ScS₆ octahedron, angles 86 to 94°]", "S": "3 Sc at 2.63 Å and 3 La at 2.93 Å"}, "shortest_distances_of_other_pairs_Å": {"Sc–Sc": 3.85, "La–Sc": 3.99}, "lowest_mixture_of_other_formulas": [{"formula": "LaS", "space_group": "Fm-3m", "share_of_atoms": 0.5, "formation_energy_eV_per_atom": -2.435, "structure_is_from": "the Materials Project"}, {"formula": "ScS", "space_group": "P6_3/mmc", "share_of_atoms": 0.5, "formation_energy_eV_per_atom": -2.123, "structure_is_by_analogy": true}], "energy_above_that_mixture_meV_per_atom": 43}, "structure": {"cell": {"a": 3.855, "c": 19.88}, "sites": [["La", "3a", 0, 0, 0], ["Sc", "3b", 0, 0, 0.5], ["S", "6c", 0, 0, 0.2376]], "relaxed_in": "r²SCAN", "before_relaxation": {"source": "a calculated one from the Alexandria database", "space_group": "R-3m", "cell": {"a": 3.865, "c": 19.759}, "sites": [["La", "3a", 0, 0, 0], ["Sc", "3b", 0, 0, 0.5], ["S", "6c", 0, 0, 0.238]]}}, "notes_on_the_results": {"notes": ["Through its 6 S, La shares edges with 6 La and 6 Sc, and corners with 6 Sc. Through its 6 S, Sc shares edges with 6 La and 6 Sc, and corners with 6 La.", "No lower state came from starting with parallel or opposed spins."]}, "run_times": {"relaxation_and_ground_state": ["The learned potential PET-MAD, first guess at the structure, which DFT may not use (4 atoms): 9 s on 4 vCPUs (AMD EPYC).", "r²SCAN single point, 8 runs: from 6 s (4 atoms, 400 k-points, light settings) to 15 s (8 atoms, 200 k-points, spin-polarised, light settings) on 4 vCPUs (AMD EPYC), summing to 78 s.", "r²SCAN relaxation (4 atoms, 500 k-points, 5 steps): 12 s on 4 vCPUs (AMD EPYC).", "r²SCAN relaxation (4 atoms, 2,916 k-points, 5 steps): 14 s on 16 vCPUs (AMD EPYC).", "r²SCAN single point with band energies (4 atoms, 500 k-points, bands at 300 k-points): 11 s on 4 vCPUs (AMD EPYC).", "Together these used 11 vCPU-minutes."]}}